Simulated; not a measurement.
{"formula": "Bi2O2S", "space_group": "Pnnm", "property": "point defect", "of": {"defect": "O vacancy"}, "method": {"name": "r²SCAN supercell at one k-point, searched from several starting structures in PBEsol, corrected for its size, and set against HSE06's band edges", "program": "VASP 6.6.1, with our DFT code for the band edges and the permittivity, and pydefect 0.10.1 for the correction", "known_error": "Seven anion vacancies' levels were 0.6 eV from measured ones on average; formation energies were 0.5 eV off for Schottky and Frenkel pairs, nearly all in halides, and a like calculation of neutral oxygen vacancies was 0.8 eV off."}, "notes": ["The remaining notes are on the crystal's structure and ground state.", "Without spin–orbit coupling, the gap in r²SCAN of a compound of Pb, Bi or Po can be far wider than the real one, as it is in PbTe and Bi₂Te₃.", "With spin–orbit coupling a gap in r²SCAN is usually too narrow, so it needn't be nearer the real one than the gap without."], "caution": "Some of these results are doubtful; see the notes after them.", "structure": {"cell": {"a": 3.92, "b": 11.965, "c": 3.849}, "sites": [["Bi", "4g", 0.1111, 0.3556, 0], ["O", "4g", 0.4232, 0.7486, 0], ["S", "2a", 0, 0, 0]], "relaxed_in": "r²SCAN", "starting_structure": "a calculated one from the Materials Project"}, "values": {"host_band_gap_eV": 1.58, "stable_charges": [2, 0], "further_charges_may_be_stable": true, "transition_levels": [{"charges": "+2/0", "above_valence_band_eV": 1.45, "below_conduction_band_eV": 0.13}], "formation_energy_with_fermi_level_at_valence_band_top_eV": {"+2": -1.85, "0": 1.05}, "formation_energy_with_fermi_level_in_mid_gap_eV": -0.28, "growth_for_these_energies": {"favours_the_defect": "most", "chemical_potentials_from_elements_at_0_K_eV": {"O": -2.24}, "in_equilibrium_with": ["elemental Bi", "solid Bi₂OS₂ from the Materials Project"]}, "opposite_growth": {"chemical_potentials_from_elements_at_0_K_eV": {"O": -2.02}, "in_equilibrium_with": ["solid Bi₂O₂(SO₄) from OQMD"], "adds_to_formation_energy_eV": 0.22}}, "ground_state": {"method": "r²SCAN", "program": "our DFT code", "energy_above_hull_meV_per_atom": 0, "magnetic_order": "none"}, "notes_on_the_results": {"notes": ["Charges from +2 to 0 were calculated, in a supercell of 80 atoms whose images lie 11.0 Å apart. There, at one mean-value k-point, away from Γ, VASP relaxed six defect structures with PBEsol, and then, with r²SCAN, the best at each charge that the defect held. A relaxation stops, often at its first step in the second functional, once it is predicted to gain under 4 meV more in the first or 8 meV in the second, and that gain is counted. One that runs out of steps may have up to 50 meV left. The size correction (after Kumagai and Oba) uses a static permittivity of 124 to over 200 by axis.", "Aligned by the mean electrostatic potential, HSE06's valence-band top lies 0.33 eV below r²SCAN's, and its conduction-band bottom 0.03 eV above r²SCAN's, whose gap is 1.21 eV with the supercell's settings. These values leave out spin–orbit coupling, which narrows the ground state's gap by 0.31 eV. Unless it is said below, a deep level stays put while those edges move, so its depth changes by that edge's shift.", "The level (+2/0) takes more than one electron at once (negative U), and there the charge +1 lies 0.12 eV higher by a hydrogen-like estimate.", "At a charge of +2, its 4 nearest Bi (at first 2.21 to 2.44 Å away) move by 0.2 to 0.4 Å outwards. At a charge of 0, its 4 nearest Bi (at first 2.21 to 2.44 Å away) move by up to 0.2 Å outwards and 0.3 Å inwards.", "No run was made at a negative charge, since the search stops where PBEsol shows no level of the defect's own for more electrons, so such a state isn't ruled out.", "O₂ is taken as no richer than at 1000 K and 1 bar, and all else is at 0 K. With the Fermi level less than 0.93 eV above the valence-band top its energy is below zero, so it would form until it had pushed the Fermi level back."]}, "run_times": {"this_property": ["Our DFT code, r²SCAN single point, 2 runs (10 atoms): 6 s (50 k-points) and 9 s (196 k-points) on 4 vCPUs (Intel Xeon).", "Our DFT code, HSE06 single point with band energies (10 atoms, 96 k-points, bands at 1 k-point): 40 s on 16 vCPUs (AMD EPYC).", "Our DFT code, r²SCAN single point with band energies (10 atoms, 96 k-points, bands at 4 k-points): 9 s on 4 vCPUs (Intel Xeon).", "Our DFT code, r²SCAN DFPT Γ-point phonons, permittivity and Born charges with their ground state (10 atoms, 100 k-points, 400-point k-mesh for the field's response in a reduced basis): 4.5 min on 16 vCPUs (Intel Xeon).", "pydefect, finite-size charge corrections, 6 runs: 2 to 3 s each on 4 vCPUs (Intel Xeon), summing to 14 s.", "Its runs, timed or not, include those on the perfect crystal, and any on an element, but not those behind its hull of competing phases."]}}